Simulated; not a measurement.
{"formula": "PdSeO3", "space_group": "P2_1/m", "property": "point defect", "of": {"defect": "interstitial Pd"}, "method": {"name": "r²SCAN+rVV10 supercell at one k-point, searched from several starting structures in PBEsol, relaxed in VASP, given its energies by single points in our DFT code, corrected for its size, and set against HSE06's band edges", "program": "VASP 6.6.1 for the supercells' structures, with our DFT code for their energies, our DFT code for the band edges and the permittivity, our DFT code for the search for higher spins, and pydefect 0.10.1 for the correction", "known_error": "This sort of defect wasn't checked systematically, but donors' levels deeper than 0.1 eV were 0.4 eV from measured ones on average, and anion vacancies' 0.6 eV; formation energies were 0.5 eV off for Schottky and Frenkel pairs, nearly all in halides, and a like calculation of neutral oxygen vacancies was 0.8 eV off. All those tests but the oxygen vacancies' had VASP's energies for the supercells, and not our DFT code's. For those energies the cells weren't relaxed again in our DFT code, which would usually change the energies only slightly. A capture's relaxation and emission peak are more sensitive to that."}, "notes": ["Charges from +4 to −2 were calculated, in a supercell of 60 atoms whose images lie 9.9 Å apart. There, at one mean-value k-point, away from Γ, VASP relaxed eleven defect structures with PBEsol, and then, with r²SCAN+rVV10, the best at each charge that the defect held. A relaxation stops, often at its first step in the second functional, once it is predicted to gain under 4 meV more in the first or 8 meV in the second, and that gain is counted. One that runs out of steps may have up to 50 meV left. The size correction (after Kumagai and Oba) uses a static permittivity of 5.1 to 7.5 by axis.", "By these energies the crystal can't form from O₂ at 1000 K and 1 bar (−1.10 eV for O), so, of the growths that its competing phases allow, the one that needs the least of that gas is taken, whether or not it is the best. These energies put the crystal 5 meV per atom above its competing phases of other formulas, which is within the functional's error, so it is taken as level with them, which narrows the chemical potentials' range or fixes them. From its element at 0 K, whatever else that would form, it costs 0.30 eV less.", "The remaining notes are on the crystal's structure and ground state.", "In our tests on compounds of Rh, Ir, Pd, Pt or Au with oxygen or a halogen, the gap in r²SCAN+rVV10 was typically 30 to 50% narrower than HSE06's, which may itself be too wide."], "caution": "Some of these results are doubtful; see the notes after them.", "values": {"host_band_gap_eV": 2.84, "stable_charges": null, "transition_levels": [{"charges": "+2/+1", "above_valence_band_eV": null, "below_conduction_band_eV": null}, {"charges": "+1/0", "above_valence_band_eV": 1.17, "below_conduction_band_eV": 1.67}, {"charges": "0/-1", "above_valence_band_eV": 2.51, "below_conduction_band_eV": 0.33}, {"charges": "-1/-2", "above_valence_band_eV": 2.78, "below_conduction_band_eV": 0.06}], "formation_energy_with_fermi_level_at_valence_band_top_eV": {"+2": null, "+1": 0.61, "0": 1.78, "-1": 4.29, "-2": 7.07}, "formation_energy_with_fermi_level_in_mid_gap_eV": 1.78, "growth_for_these_energies": {"chemical_potentials_from_elements_at_0_K_eV": {"Pd": -0.3}, "in_equilibrium_with": ["solid PdO from the Materials Project", "solid PdSe₂O₅ from the Materials Project", "solid PdSe from the Materials Project"]}, "unpaired_electrons": {"+2": null, "+1": 1, "0": 0, "-1": 1, "-2": 2}, "capture_of_a_carrier": {"charge_before": 1, "captures": "electron", "zero_phonon_line_eV": 1.67, "relaxation_energy_eV": 0.46, "mean_phonon_energy_meV": 31, "huang_rhys_factor": null, "classical_barrier_to_nonradiative_capture_eV": null, "emission_peak_if_radiative_eV": 1.21, "emission_width_at_300_K_eV": 0.38}}, "structure": {"cell": {"a": 3.87, "b": 6.385, "c": 6.112, "beta": 96.4}, "sites": [["Pd", "2a", 0, 0, 0], ["Se", "2e", 0.4376, 0.25, 0.6696], ["O", "2e", 0.2926, 0.25, 0.9411], ["O", "4f", 0.2966, 0.5395, 0.2901]], "relaxed_in": "r²SCAN+rVV10", "starting_structure": "a measured one from the Crystallography Open Database"}, "ground_state": {"method": "r²SCAN+rVV10", "program": "our DFT code", "energy_above_hull_meV_per_atom": 5, "magnetic_order": "none"}, "notes_on_the_results": {"notes": ["Aligned by the mean electrostatic potential, HSE06's valence-band top lies 0.87 eV below r²SCAN+rVV10's, and its conduction-band bottom 0.63 eV above r²SCAN+rVV10's, whose gap is 1.34 eV with the supercell's settings. Unless it is said below, a deep level stays put while those edges move, so its depth changes by that edge's shift.", "The formation energies and levels are from single points in our DFT code with r²SCAN+rVV10, at the same k-point, on the structures that VASP relaxed: the perfect cell's and the defect's at charges of +2, +1, 0, −1 and −2. The elements' energies are our DFT code's too, as the chemical potentials are. The structures, the spins, the orbitals that decide which states count and the relaxation that follows a capture are VASP's. So are r²SCAN's own gap and band edges above, and the energy by which the perfect crystal traps a carrier, which therefore compares only roughly with the energies here.", "At a charge of +2, with two unpaired electrons and 54% of the atoms' spin on one Pd, it has 3 O at 2.17 to 2.30 Å and 2 Pd at 2.59 Å. At a charge of +1, with one unpaired electron and 62% of the atoms' spin on one Pd, it has 3 O at 2.29 to 2.49 Å, 1 Se at 2.67 Å and 2 Pd at 2.73 Å. At a charge of 0, it has 1 Se at 2.38 Å, 5 O at 2.40 to 2.81 Å and 2 Pd at 2.88 Å. At a charge of −1, with one unpaired electron and 46% of the atoms' spin on two Pd, it has 1 Se at 2.37 Å, 5 O at 2.39 to 2.83 Å and 2 Pd at 2.88 Å. At a charge of −2, with two unpaired electrons and 72% of the atoms' spin on two Pd, it has 1 Se at 2.36 Å, 5 O at 2.48 to 2.81 Å and 2 Pd at 2.79 Å.", "Where a closed shell's last filled and first empty orbitals lay close in energy and were at least partly localised, our DFT code relaxed it in r²SCAN+rVV10 both without spin and as a triplet. For the charge of +2, where they lay 0.12 eV apart, the triplet was then relaxed in VASP too, and there it lies 0.07 eV lower than the closed shell, and so takes its place. So the spin at +2 is unsure in r²SCAN+rVV10. For the charge of 0, where they lay 0.97 eV apart, the triplet lies 0.44 eV higher than the closed shell. For the charge of −2, where they lay 0.07 eV apart, the triplet was then relaxed in VASP too, and there it lies 1.43 eV lower than the closed shell once the spread carriers have moved with the band edges (0.18 eV lower before), and so takes its place. No state with opposed spins and no net moment was sought.", "At a charge of +1 the defect can capture an electron from the conduction-band bottom, which frees 1.67 eV. The atoms then move, by 3.2 amu^½ Å in mass-weighted distance, and give 0.46 eV to phonons, so the emission peaks at 1.21 eV. Of that relaxation, 0.10 eV is the correction for the cell's size, mostly for the ions' polarisation beyond it. The motion and its forces are only those within the cell. By the forces that set off that motion, the phonons' mean energy is 31 meV. That makes the band 0.28 eV wide at half its height in the cold, and 0.38 eV at 300 K. The classical barrier to capture and the Huang–Rhys factor are too sensitive to the small forces that were left on the initial structure to be given. Any error in HSE06's gap passes into these energies. Stiff modes rule the phonons' mean energy, so a Huang–Rhys factor made from it would be a lower bound. This isn't the light of a transition within Pd's own d or f shells, which wasn't calculated. The electron is taken from its band's edge, though by this method it first traps itself in this crystal, by 0.21 eV, which would lower the zero-phonon line by as much. In our tests in GaN, this method's emission peaks were 0.15 to 0.9 eV too low.", "Where Pd has a partly filled d or f shell, its levels are less sure, since r²SCAN misplaces such a shell. That near the conduction-band bottom, and at so high a charge, (−1/−2) may not lie in the gap at all, given the error of the correction for the cell's size.", "This method gives each carrier all of its band edge's move from r²SCAN to HSE06, or none of it, though a carrier may really take a part. Carriers that several atoms near the defect share are given none, which may leave the calculated state too low at a charge of +2 and +1. So the energy at a charge of +2 turns on that, and isn't settled. That leaves the list of stable charges and the level (+2/+1) unsettled.", "These numbers aren't settled, and are only for information. The charges that came out stable are +2, +1, 0, −1 and −2. With the Fermi level at the valence-band top, the formation energy came out at 0.47 eV at a charge of +2. Counted from the valence-band top, the runs put the level (+2/+1) at 0.14 eV.", "The size correction reaches 1.6 eV, so the energy at a charge of +2 is less sure. The level (0/−1) lies inside r²SCAN's own conduction band, and would leave the gap if it moved with that edge to HSE06's. The level (−1/−2) lies inside r²SCAN's own conduction band, and would leave the gap if it moved with that edge to HSE06's. By this method, the last electron at a charge of −1 and −2 is bound hardly more deeply, if at all, than one that traps itself in the perfect crystal, which gains 0.21 eV with its self-interaction avoided. So it may belong or pass to the host, and those charges may not be stable. Each charge's spin was chosen at a k-point that splits degenerate levels, and in PBEsol unless another came close there or a triplet was run as above, so a higher one may be the true one. Only its likeliest places were calculated, so a lower one may have been missed. Only the nearest neighbours are listed, so longer bonds may be left out. In such a compound of Pd, HSE06's gap may be too wide as well as too narrow, and the levels' depths err with it. The edges' error also passes into the formation energies of charged states, and of those with a shallow or localised carrier."]}, "run_times": {"this_property": ["Our DFT code, r²SCAN single point, 2 runs (10 atoms): 4 s (60 k-points) and 9 s (240 k-points) on 4 vCPUs (Intel Xeon 6975P-C).", "Our DFT code, r²SCAN single point with band energies, 4 runs (10 atoms): from 6 s (60 k-points, bands at 29 k-points) to 31 s (60 k-points, bands at 144 k-points) on 4 vCPUs (Intel Xeon), summing to 61 s.", "Our DFT code, HSE06 single point with band energies (10 atoms, 112 k-points, bands at 3 k-points): 76 s on 16 vCPUs (AMD EPYC).", "Our DFT code, r²SCAN DFPT Γ-point phonons, permittivity and Born charges with their ground state (10 atoms, 108 k-points, further k-points of its own for the field's response): 64 s on 4 vCPUs (AMD EPYC 9R45).", "pydefect, finite-size charge corrections, 19 runs: 2 to 4 s each on 4 vCPUs (AMD EPYC), summing to 46 s.", "Our DFT code, r²SCAN+rVV10 relaxation of a supercell's atoms, to compare its spins, 6 runs (61 atoms, 1 k-point): from 87 s (3 steps) to 11 min (spin-polarised, 7 steps) on 4 vCPUs (Intel Xeon), summing to 38 min.", "Our DFT code, r²SCAN+rVV10 single point, 6 runs (1 k-point): from 27 s (60 atoms) to 82 s (61 atoms, spin-polarised, charged cell) on 4 vCPUs (Intel Xeon), summing to 5.4 min.", "Our DFT code, r²SCAN+rVV10 single point with band energies (10 atoms, 144 k-points, bands at 4 k-points): 12 s on 4 vCPUs (Intel Xeon).", "Its runs, timed or not, include those on the perfect crystal, and any on an element, but not those behind its hull of competing phases."]}}